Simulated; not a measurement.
{"material": "amorphous SiO₂/largely crystalline HfO₂ with an oxide layer of 75% Pm and 25% W", "family": "dipole layers between amorphous silica and largely crystalline hafnia", "design": {"dopant": "W", "codopant": "Pm", "share": 75}, "added_cations_1e14_per_cm2": {"Pm": 5.44, "W": 1.81}, "method": "Learned potentials made this structure. NEP89 quenched the two films, and PET-MAD relaxed them, and then, with every mass set to 25 u, melted the middle of the stack at 5000 K, held it at 3200 K for 4.5 ps, cooled it to 1400 K in 9 ps and then to 100 K, and relaxed it. r²SCAN in our DFT code at 500 eV (PAW, Γ point, dipole correction) then relaxed it for up to 12 steps, towards 0.12 eV/Å. Atoms tagged 0 stayed where the potentials put them, and those tagged 2 moved as one body. The undoped stacks' and crystalline oxides' values were calculated beforehand in our DFT code, with the same PAW files. A threshold shift is the vacuum step of a blank, which is the same stack with a layer of HfO₂, less this stack's. The learned potential is poor for open 4f shells, so it melted La in place of Pm, and only the DFT relaxation tells the two apart. There Pm is trivalent, with its 4f electrons held in the core, so their levels are left out of the gap.", "check_against_measurements": "This method missed its check: for six elements, differences between mean shifts were 0.32 V off, where 0.25 was allowed and predicting no change gives 0.44. That supports a large change's direction, and not its size. The other quantities are unchecked. No measured shift was compared for Pm. No measured shift was compared for W.", "limits": "There is no silicon channel, gate metal or fixed charge, and the layer was put at the interface by hand. The potentials have no explicit long-range electrostatics. PET-MAD's energies favour large dipoles more than r²SCAN's do, so it probably exaggerates differences between layers. The slab's free faces can set its gap. The melt's height is fixed by an assumed volume for each oxide, which the added thickness mostly repeats.", "note": "This is one small glass. Its step scatters from glass to glass by 0.6 to 1.2 V, depending on the layer, so only the mean of many is a prediction. A state's shares are as our DFT code divides it among the atoms, and another division would give other shares.", "caution": "Some of these results are doubtful; see the notes after them.", "zero_of_the_shifts": "The blank only adds HfO₂ to HfO₂, which should shift nothing, yet its vacuum step lies 0.26 ± 0.05 V from that of the stack with no layer, for an unknown cause. So the zero of these shifts is unsure by about that much, and those from the blank were mostly more negative than the measured ones.", "threshold_shift_of_all_cells_V": {"mean": -0.418, "standard_error": 0.075, "cells": 128, "mean_from_the_stack_with_no_layer": -0.153}, "r2SCAN": {"vacuum_step_hafnia_less_silica_eV": -1.606, "slab_gap_eV": 2.676, "highest_filled_state_shares": {"O": 0.94, "Si": 0.0, "Hf": 0.03, "Pm": 0.02, "W": 0.0}, "lowest_empty_state_shares": {"O": 0.4, "Si": 0.0, "Hf": 0.05, "Pm": 0.02, "W": 0.52}, "threshold_shift_V": -0.02, "largest_force_left_eV_per_angstrom": 0.109, "dopants": {"Pm": {"effective_coordination_number": 5.05, "oxygen_bond_angstrom": 2.349, "share_of_its_oxygens_on_Si": 0.32, "share_of_its_oxygens_on_Hf": 0.61}, "W": {"effective_coordination_number": 5.16, "oxygen_bond_angstrom": 1.89, "share_of_its_oxygens_on_Si": 0.17, "share_of_its_oxygens_on_Hf": 0.58}}, "Si_O_Si_bridges": 43, "oxygens_on_one_Si": 10, "O_O_bonds": 0}, "structure_from_the_learned_potentials": {"cell_angstrom": [10.5, 10.5, 30.0], "elements": "O Si O O O O O O O O O O O Si Si Si O O Si Si O O O O Si Si O Si Si O Si O Si O O O O Si O Si Si O O O Si O O O O O Si O O O O O O O Si O Si O Si O O Si Si Si Si O O O O Hf O O O Hf O O O Hf O O Hf O O Hf Hf O O Hf O O O O Hf O O O O Hf Hf O Hf O Hf Hf O Hf O O O Hf O O Hf O O Hf O O O Hf Hf O Hf O O O O Hf Hf O O Hf O O O O O Hf O O Pm O O O O O O W O O O Pm O O Pm Pm W Pm O O Pm O O", "tags": "10011000111011110011001000001110011011000111110101101001111000011100110012112122211122112221111112212122222121121222112122112111221221122111222111111111111111111111111", "positions_angstrom": [[9.183, 8.738, 10.178], [8.002, 7.991, 6.218], [7.133, 3.147, 7.589], [7.756, 6.605, 9.68], [2.244, 5.701, 11.006], [8.863, 3.274, 5.681], [6.727, 7.056, 5.831], [1.797, 2.548, 8.668], [10.046, 6.344, 14.842], [6.382, 2.874, 12.35], [6.197, 5.607, 12.668], [3.029, 1.208, 6.754], [0.512, 9.539, 11.747], [5.713, 9.925, 12.2], [9.606, 3.537, 13.276], [5.985, 7.013, 13.445], [7.755, 9.486, 5.556], [6.931, 1.698, 5.332], [5.613, 4.261, 11.933], [4.16, 5.972, 15.559], [6.109, 5.636, 7.964], [7.339, 0.576, 7.693], [0.224, 4.14, 10.024], [2.779, 5.827, 8.57], [5.842, 5.8, 6.377], [6.678, 1.872, 8.459], [9.803, 2.257, 8.137], [6.895, 0.259, 6.134], [3.675, 9.544, 9.844], [8.514, 8.008, 16.601], [0.647, 5.304, 11.127], [10.271, 7.116, 8.349], [10.006, 3.238, 6.818], [1.681, 1.118, 12.655], [4.095, 3.972, 12.347], [5.298, 10.439, 6.136], [6.173, 4.474, 10.386], [7.413, 1.888, 11.603], [10.113, 4.796, 7.264], [2.876, 5.554, 6.97], [8.895, 7.682, 9.008], [7.241, 1.936, 9.984], [8.893, 2.361, 12.233], [4.971, 9.85, 10.759], [9.932, 8.297, 11.555], [2.527, 0.105, 10.254], [8.03, 8.326, 7.803], [4.87, 6.552, 10.089], [1.516, 6.285, 6.385], [9.025, 8.306, 12.882], [1.315, 0.417, 11.262], [4.183, 9.732, 8.302], [7.128, 0.329, 12.051], [0.881, 2.665, 6.169], [4.234, 6.1, 6.246], [10.452, 6.785, 11.183], [4.571, 6.872, 14.242], [4.871, 0.135, 13.364], [3.232, 6.518, 9.957], [3.01, 3.944, 6.777], [10.464, 6.344, 6.925], [6.355, 4.455, 5.562], [4.367, 0.51, 7.34], [0.13, 4.572, 12.496], [0.278, 1.403, 10.45], [6.285, 5.865, 9.545], [2.219, 2.569, 7.088], [7.271, 3.165, 5.976], [0.35, 2.616, 9.384], [2.926, 8.111, 10.037], [9.401, 7.14, 5.919], [5.075, 1.674, 8.242], [5.858, 1.922, 18.935], [9.283, 9.979, 24.24], [4.104, 6.617, 20.931], [0.564, 4.735, 20.977], [5.783, 8.516, 22.846], [7.49, 3.215, 19.268], [2.283, 0.738, 22.66], [2.284, 3.264, 22.848], [7.534, 0.772, 24.616], [7.676, 8.511, 18.659], [10.35, 0.706, 16.326], [8.285, 5.239, 16.79], [7.532, 7.397, 23.136], [4.032, 6.023, 24.607], [5.98, 7.485, 18.902], [5.701, 0.745, 20.51], [2.284, 9.981, 24.241], [4.034, 8.831, 24.667], [9.281, 0.733, 22.657], [5.989, 6.033, 20.412], [7.439, 9.926, 20.206], [7.556, 1.923, 20.979], [3.596, 6.99, 16.67], [6.953, 10.014, 17.485], [9.254, 5.772, 20.593], [4.034, 0.773, 24.611], [2.284, 8.514, 22.849], [0.821, 3.148, 17.422], [5.784, 5.99, 22.655], [8.518, 0.83, 17.11], [4.033, 2.148, 23.141], [9.283, 3.259, 22.851], [5.783, 4.732, 24.237], [7.53, 3.583, 24.666], [4.032, 7.399, 23.138], [2.398, 0.536, 20.468], [7.532, 8.831, 24.663], [0.734, 3.329, 19.512], [4.007, 1.816, 21.095], [0.534, 3.58, 24.666], [7.61, 7.178, 20.979], [5.784, 9.982, 24.24], [9.285, 8.51, 22.848], [0.53, 6.021, 24.616], [9.255, 0.468, 20.513], [3.055, 1.431, 16.067], [9.287, 5.982, 22.655], [2.176, 6.039, 20.588], [2.278, 5.987, 22.657], [4.034, 3.582, 24.666], [0.527, 1.883, 20.969], [7.148, 4.104, 15.722], [0.533, 7.394, 23.141], [2.32, 4.727, 19.105], [1.515, 1.229, 17.236], [2.251, 7.843, 19.666], [0.534, 8.83, 24.668], [7.533, 6.024, 24.608], [9.454, 4.35, 19.074], [2.283, 4.731, 24.239], [7.532, 2.146, 23.142], [9.526, 9.71, 18.697], [9.198, 1.751, 18.983], [0.534, 2.145, 23.14], [5.783, 3.265, 22.846], [0.384, 7.237, 20.908], [4.152, 9.994, 20.08], [0.564, 9.841, 20.65], [5.786, 0.739, 22.659], [9.283, 4.73, 24.24], [0.531, 0.77, 24.612], [7.555, 4.65, 20.756], [5.594, 0.599, 15.446], [5.525, 5.276, 16.134], [2.34, 1.966, 19.039], [1.798, 10.042, 18.475], [10.285, 9.027, 14.931], [7.238, 7.182, 14.456], [9.351, 7.213, 19.05], [0.448, 8.43, 19.189], [7.919, 0.737, 15.178], [8.362, 4.108, 14.118], [0.147, 2.747, 14.229], [4.176, 3.567, 17.639], [7.711, 2.7, 17.155], [5.797, 4.554, 19.005], [3.862, 8.485, 18.227], [9.92, 0.5, 13.881], [9.023, 7.76, 14.885], [10.41, 5.375, 16.957], [0.839, 7.751, 17.608], [3.104, 4.72, 15.415], [2.77, 2.917, 13.868], [6.008, 8.362, 12.55], [5.472, 2.751, 15.647]]}, "structure_after_r2SCAN": {"cell_angstrom": [10.5, 10.5, 30.0], "elements": "O Si O O O O O O O O O O O Si Si Si O O Si Si O O O O Si Si O Si Si O Si O Si O O O O Si O Si Si O O O Si O O O O O Si O O O O O O O Si O Si O Si O O Si Si Si Si O O O O Hf O O O Hf O O O Hf O O Hf O O Hf Hf O O Hf O O O O Hf O O O O Hf Hf O Hf O Hf Hf O Hf O O O Hf O O Hf O O Hf O O O Hf Hf O Hf O O O O Hf Hf O O Hf O O O O O Hf O O Pm O O O O O O W O O O Pm O O Pm Pm W Pm O O Pm O O", "tags": "10011000111011110011001000001110011011000111110101101001111000011100110012112122211122112221111112212122222121121222112122112111221221122111222111111111111111111111111", "positions_angstrom": [[9.228, 8.754, 10.146], [8.002, 7.991, 6.218], [7.133, 3.147, 7.589], [7.783, 6.587, 9.683], [2.319, 5.653, 11.004], [8.863, 3.274, 5.681], [6.727, 7.056, 5.831], [1.797, 2.548, 8.668], [10.302, 6.252, 14.694], [6.516, 2.738, 12.309], [6.412, 5.427, 12.609], [3.029, 1.208, 6.754], [0.59, 9.572, 11.689], [5.93, 9.744, 12.155], [9.759, 3.452, 13.174], [6.234, 6.876, 13.312], [7.755, 9.486, 5.556], [6.931, 1.698, 5.332], [5.746, 4.122, 11.88], [4.361, 5.955, 15.416], [6.109, 5.636, 7.964], [7.339, 0.576, 7.693], [0.236, 4.168, 9.959], [2.779, 5.827, 8.57], [5.842, 5.8, 6.377], [6.678, 1.872, 8.459], [9.803, 2.257, 8.137], [6.895, 0.259, 6.134], [3.745, 9.512, 9.852], [8.766, 8.024, 16.41], [0.717, 5.301, 11.067], [10.271, 7.116, 8.349], [10.006, 3.238, 6.818], [1.85, 1.092, 12.591], [4.228, 3.848, 12.293], [5.298, 10.439, 6.136], [6.243, 4.381, 10.319], [7.55, 1.764, 11.554], [10.113, 4.796, 7.264], [2.876, 5.554, 6.97], [8.895, 7.682, 9.008], [7.322, 1.903, 9.949], [9.033, 2.233, 12.199], [5.017, 9.799, 10.802], [10.038, 8.31, 11.476], [2.6, 0.102, 10.18], [8.03, 8.326, 7.803], [4.918, 6.472, 10.114], [1.516, 6.285, 6.385], [9.125, 8.298, 12.796], [1.422, 0.439, 11.196], [4.183, 9.732, 8.302], [7.294, 0.192, 11.918], [0.881, 2.665, 6.169], [4.234, 6.1, 6.246], [10.563, 6.801, 11.128], [4.795, 6.778, 14.064], [5.237, -0.169, 13.47], [3.291, 6.482, 9.958], [3.01, 3.944, 6.777], [10.464, 6.344, 6.925], [6.355, 4.455, 5.562], [4.367, 0.51, 7.34], [0.221, 4.536, 12.41], [0.35, 1.424, 10.444], [6.328, 5.812, 9.542], [2.219, 2.569, 7.088], [7.271, 3.165, 5.976], [0.355, 2.63, 9.368], [3.003, 8.078, 10.051], [9.401, 7.14, 5.919], [5.075, 1.674, 8.242], [6.293, 1.895, 18.645], [9.767, 9.903, 23.928], [4.567, 6.6, 20.634], [1.055, 4.686, 20.692], [6.267, 8.44, 22.535], [7.926, 3.172, 18.953], [2.767, 0.662, 22.348], [2.768, 3.188, 22.536], [8.018, 0.697, 24.304], [8.078, 8.474, 18.385], [10.757, 0.658, 16.035], [8.596, 5.224, 16.734], [8.016, 7.321, 22.824], [4.516, 5.947, 24.296], [6.399, 7.423, 18.621], [6.177, 0.702, 20.197], [2.768, 9.905, 23.929], [4.518, 8.755, 24.356], [9.765, 0.657, 22.345], [6.44, 5.966, 20.115], [7.918, 9.885, 19.947], [8.018, 1.881, 20.673], [3.798, 7.037, 16.451], [7.265, 10.031, 17.286], [9.724, 5.724, 20.289], [4.518, 0.697, 24.3], [2.768, 8.438, 22.537], [1.243, 3.103, 17.128], [6.268, 5.914, 22.343], [8.942, 0.775, 16.871], [4.517, 2.072, 22.829], [9.767, 3.183, 22.54], [6.267, 4.656, 23.925], [8.014, 3.507, 24.355], [4.516, 7.323, 22.826], [2.871, 0.481, 20.145], [8.016, 8.755, 24.351], [1.223, 3.29, 19.226], [4.476, 1.763, 20.786], [1.019, 3.504, 24.355], [8.058, 7.113, 20.686], [6.268, 9.906, 23.928], [9.769, 8.434, 22.537], [1.015, 5.945, 24.305], [9.734, 0.409, 20.212], [3.406, 1.481, 15.71], [9.771, 5.907, 22.344], [2.653, 5.988, 20.271], [2.762, 5.911, 22.346], [4.518, 3.506, 24.354], [1.026, 1.829, 20.664], [7.417, 4.194, 15.627], [1.017, 7.318, 22.83], [2.811, 4.66, 18.81], [1.939, 1.173, 16.932], [2.692, 7.745, 19.26], [1.018, 8.754, 24.356], [8.017, 5.948, 24.296], [9.981, 4.326, 18.782], [2.767, 4.655, 23.928], [8.016, 2.07, 22.83], [9.963, 9.666, 18.368], [9.663, 1.705, 18.705], [1.018, 2.069, 22.829], [6.267, 3.189, 22.534], [0.868, 7.185, 20.584], [4.618, 9.956, 19.756], [1.046, 9.795, 20.296], [6.27, 0.663, 22.347], [9.767, 4.654, 23.928], [1.015, 0.695, 24.3], [8.036, 4.604, 20.427], [6.026, 0.638, 15.354], [5.718, 5.288, 16.052], [2.821, 1.908, 18.702], [2.283, 9.959, 18.102], [10.578, 8.92, 14.706], [7.484, 7.022, 14.342], [9.759, 7.203, 18.805], [0.884, 8.345, 18.833], [8.271, 0.637, 14.971], [8.548, 4.068, 14.008], [0.348, 2.704, 14.102], [4.552, 3.525, 17.419], [8.185, 2.652, 16.886], [6.197, 4.481, 18.749], [4.376, 8.403, 18.01], [10.221, 0.44, 13.746], [9.293, 7.686, 14.709], [10.771, 5.248, 16.711], [1.149, 7.597, 17.265], [3.325, 4.678, 15.302], [2.851, 2.93, 13.796], [6.276, 8.159, 12.324], [5.862, 2.77, 15.644]]}, "notes_on_the_results": {"known_limit": "Where our DFT code holds a lanthanide's 4f shell in the core, it uses pslibrary's PAW files with an added f projector. That projector was set by agreement with VASP, so a repeat in VASP isn't wholly independent. "}, "run_times": ["melt and quench of 2 cells with the learned potential PET-MAD, 64 runs (167 atoms): 3,200 to 5,192 s each on 4 vCPUs (AMD EPYC, Intel Xeon).", "r²SCAN relaxation in our DFT code, 128 runs (167 atoms): 168 to 844 s each on 16 vCPUs (AMD EPYC, Intel Xeon).", "HSE06 single point in our DFT code, 4 runs (167 atoms): 476 to 1,114 s each on 16 vCPUs (AMD EPYC, Intel Xeon)."]}